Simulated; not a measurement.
{"material": "amorphous B₆₀N₃₀C₁₀ at 2.279 g/cm³", "family": "covalent amorphous films", "design": {"base": "B", "second": "N", "second_percent": 30, "third": "C", "third_percent": 10, "fourth": null, "fourth_percent": 0, "packing": 71}, "nominal_atomic_percent": {"B": 60.0, "C": 10.0, "N": 30.0}, "method": "One cell of this glass, which learned potentials quenched from the melt and DFT then relaxed. One cell's values scatter about the glass's. Springs hindered gas molecules from forming while it was hot, and where there is Si they also hinder any O from bonding to C or H. The density is an input. So fast a quench leaves far more dangling bonds than a real film has, and the composition may really crystallise or unmix. VASP then calculated the cells in r²SCAN+rVV10 at one k-point, without spin. A cell counts as relaxed if no force is over 0.15 eV/Å. A learned potential proposes how the ions follow a strain or a field, and directions in which it slides are pinned. That can leave one cell's modulus a fifth too high. The moduli are Voigt's averages, an upper bound. Neighbours are counted within 0.4 Å of the sum of their covalent radii but not across four-membered rings, and their means are over the atoms other than hydrogen. The mean bond length averages each kind of bond's median, and leaves out bonds to hydrogen. The formation energy is from the elements' crystals and molecules, whose runs had their own cutoff and k-meshes, with no correction. The electrons' responses are plain r²SCAN's. The spectrum is of independent electrons on a finer mesh, with the empty bands raised by HSE06's shift. The index is at 633 nm, from ε∞ in a finite field, with that spectrum's dispersion. A defect's absorption can pull a cell's index below √ε∞.", "check_against_measurements": {"summary": "Against measurements on deposited films, at their measured densities, this method's mean error, and its root-mean-square error in a change, were: Young's modulus 15% high and 31% (9 cases, and 4 with no value); index 31% high and 76% (10 cases, and 7 with no value); dielectric constant κ 4% low and 23% (13 cases, and 1 with no value). Over amorphous materials of all sorts, they were 1% high and 2% for 50 bond lengths, and 1% high and 13% for 53 coordination numbers. The index did no better than predicting no change. No formation energy or thermal conductivity was compared.", "properties": {"Young's modulus": {"bar": "missed, with an error in a change of 31%, against a bar of 22% and 143% for predicting no change", "least_change_taken_as_resolved": "37%"}, "dielectric constant κ": {"bar": "missed, with an error in a change of 23%, against a bar of 15% and 40% for predicting no change", "least_change_taken_as_resolved": "27%"}, "mean bond length": {"bar": "missed, with an error in a change of 2.7% among films, against a bar of 2% and 22% for predicting no change", "least_change_taken_as_resolved": "4%"}, "mean coordination number": {"bar": "missed, with an error in a change of 13% (15% among films), against a bar of 10% and 69% for predicting no change", "least_change_taken_as_resolved": "17%"}}, "failed": {"refractive index": "an error in a change of 76%, against a bar of 3.5% and 18% for predicting no change"}}, "atoms_in_the_cell": {"B": 60, "C": 10, "N": 30}, "density_g_per_cm3": 2.279, "youngs_modulus_gpa": 263.665, "mean_coordination": 3.66, "mean_bond_length_angstrom": 1.581, "formation_energy_ev_per_atom": -0.473, "pressure_gpa": -2.851, "bulk_modulus_gpa": 148.189, "shear_modulus_gpa": 109.545, "hse06_gap_between_levels_at_gamma_ev": 1.189, "failures": ["It gave no response to a field. Its ε∞ was very uneven or far too large, as a level in the gap can make it, and is left out."], "structure_from_the_learned_potential": {"cubic_cell_side_angstrom": 9.533, "positions_angstrom": {"B": [[4.392, 3.509, 3.816], [6.968, 7.058, 5.128], [3.884, 0.675, 5.668], [2.442, 8.56, 6.951], [2.972, 8.202, 1.865], [5.024, 3.474, 5.475], [4.37, 0.369, 8.014], [7.444, 2.841, 7.488], [9.124, 1.385, 4.987], [0.683, 8.072, 7.424], [9.484, 7.423, 4.905], [0.705, 5.052, 4.013], [3.13, 5.267, 3.815], [1.142, 5.669, 9.251], [1.815, 4.516, 1.701], [4.298, 4.869, 1.404], [0.398, 4.089, 8.822], [3.41, 3.899, 5.486], [7.466, 2.106, 4.899], [7.732, 2.109, 0.433], [8.906, 4.912, 5.52], [6.556, 3.141, 6.066], [4.679, 2.741, 6.994], [1.803, 5.885, 6.251], [1.478, 2.611, 6.619], [3.352, 7.862, 9.041], [8.187, 4.271, 8.502], [0.582, 1.873, 3.573], [1.71, 4.961, 7.803], [9.118, 5.717, 1.044], [6.312, 7.107, 7.506], [4.928, 9.251, 0.828], [4.643, 5.927, 5.85], [6.618, 9.193, 8.518], [8.784, 1.054, 1.673], [5.545, 3.085, 9.437], [7.794, 4.442, 6.695], [5.735, 2.052, 4.441], [2.134, 2.45, 3.988], [8.454, 1.542, 7.102], [7.937, 6.693, 2.941], [4.487, 0.071, 3.311], [2.305, 8.679, 4.242], [5.694, 5.748, 3.359], [2.337, 6.613, 8.49], [1.188, 7.361, 0.152], [7.038, 2.317, 3.333], [3.765, 2.857, 1.768], [2.995, 3.655, 8.887], [0.997, 0.04, 6.454], [8.063, 7.163, 9.054], [8.72, 2.842, 4.012], [0.178, 0.138, 3.759], [5.941, 1.585, 1.906], [0.718, 7.522, 2.516], [6.594, 5.765, 0.967], [8.856, 9.477, 8.881], [4.997, 5.034, 8.495], [6.191, 4.951, 5.96], [8.07, 8.626, 6.644]], "C": [[1.715, 3.365, 8.06], [4.444, 4.981, 2.941], [0.351, 1.47, 6.454], [0.616, 4.621, 0.81], [7.482, 1.893, 1.957], [5.822, 6.118, 4.832], [5.394, 5.854, 7.277], [9.457, 8.029, 8.897], [7.054, 3.055, 9.012], [3.169, 5.493, 5.396]], "N": [[6.722, 6.099, 2.374], [3.474, 8.798, 7.964], [7.003, 7.729, 6.395], [3.351, 2.605, 3.148], [5.032, 2.509, 1.167], [3.912, 8.256, 0.787], [9.126, 6.707, 2.149], [2.593, 9.272, 5.576], [1.686, 7.692, 1.529], [5.451, 0.297, 9.052], [0.523, 5.979, 5.241], [7.895, 5.771, 0.123], [8.701, 0.998, 0.238], [0.31, 0.71, 2.501], [4.48, 3.545, 8.37], [2.283, 2.908, 5.412], [8.083, 7.229, 4.259], [3.078, 3.997, 0.944], [0.87, 8.217, 3.886], [1.853, 4.985, 3.119], [4.261, 1.334, 6.953], [1.866, 7.173, 7.125], [5.288, 5.297, 0.422], [3.283, 8.741, 3.202], [5.286, 0.272, 2.116], [9.087, 4.236, 4.262], [4.776, 0.802, 4.552], [6.765, 7.755, 8.79], [7.855, 0.142, 7.669], [9.416, 8.391, 6.135]]}}, "structure_relaxed_by_dft": {"cubic_cell_side_angstrom": 9.533, "positions_angstrom": {"B": [[4.422, 3.502, 3.782], [6.929, 7.105, 5.148], [3.976, 0.613, 5.637], [2.393, 8.625, 6.916], [2.979, 8.218, 1.873], [4.995, 3.501, 5.448], [4.345, 0.387, 8.012], [7.368, 2.783, 7.409], [9.128, 1.382, 4.99], [0.63, 7.996, 7.421], [9.469, 7.459, 4.924], [0.719, 5.109, 3.974], [3.143, 5.288, 3.81], [1.178, 5.621, 9.15], [1.827, 4.563, 1.696], [4.329, 4.851, 1.423], [0.422, 4.033, 8.827], [3.362, 3.902, 5.508], [7.53, 2.154, 4.881], [7.722, 2.073, 0.425], [8.935, 4.93, 5.465], [6.496, 3.087, 6.001], [4.703, 2.721, 6.966], [1.792, 5.87, 6.24], [1.502, 2.577, 6.623], [3.294, 7.922, 9.058], [8.295, 3.837, 8.365], [0.611, 1.878, 3.56], [1.634, 4.897, 7.7], [9.056, 5.74, 1.145], [6.289, 7.114, 7.519], [4.935, 9.233, 0.815], [4.656, 5.9, 5.87], [6.606, 9.231, 8.525], [8.785, 1.058, 1.685], [5.545, 3.016, 9.414], [7.742, 4.32, 6.497], [5.789, 2.051, 4.451], [2.155, 2.424, 3.995], [8.465, 1.526, 7.125], [7.917, 6.745, 2.999], [4.533, 0.069, 3.294], [2.375, 8.69, 4.258], [5.668, 5.789, 3.39], [2.254, 6.645, 8.472], [1.209, 7.423, 0.167], [7.091, 2.338, 3.301], [3.758, 2.848, 1.77], [3.023, 3.595, 8.905], [0.833, 0.014, 6.596], [8.033, 7.193, 9.123], [8.801, 2.848, 3.983], [0.173, 0.161, 3.802], [5.941, 1.564, 1.854], [0.725, 7.552, 2.569], [6.567, 5.861, 1.014], [8.849, 9.462, 8.882], [5.062, 5.002, 8.536], [6.148, 4.896, 5.922], [7.998, 8.656, 6.657]], "C": [[1.758, 3.32, 8.073], [4.458, 4.965, 2.957], [0.358, 1.454, 6.498], [0.616, 4.723, 0.781], [7.461, 1.886, 1.929], [5.82, 6.141, 4.851], [5.445, 5.81, 7.307], [9.477, 8.025, 8.899], [7.037, 3.008, 8.994], [3.167, 5.484, 5.405]], "N": [[6.687, 6.174, 2.427], [3.375, 8.868, 8.009], [6.919, 7.787, 6.406], [3.367, 2.609, 3.154], [5.023, 2.512, 1.159], [3.907, 8.25, 0.785], [9.144, 6.698, 2.252], [2.812, 9.171, 5.554], [1.673, 7.711, 1.547], [5.418, 0.314, 9.043], [0.52, 6.006, 5.229], [7.868, 5.941, 0.277], [8.7, 0.969, 0.249], [0.317, 0.717, 2.508], [4.5, 3.511, 8.37], [2.271, 2.906, 5.417], [8.067, 7.288, 4.304], [3.082, 3.998, 0.949], [0.894, 8.25, 3.932], [1.874, 5.033, 3.092], [4.302, 1.312, 6.922], [1.858, 7.197, 7.099], [5.286, 5.337, 0.443], [3.312, 8.766, 3.176], [5.325, 0.255, 2.087], [9.126, 4.261, 4.211], [4.856, 0.802, 4.52], [6.737, 7.8, 8.791], [7.837, 0.169, 7.687], [9.35, 8.391, 6.188]]}}, "run_times": ["melt and quenches on learned NEPs in LAMMPS, and an anneal on PET-MAD-S 1.6, 6 runs (100 atoms): 4,791 to 4,851 s each on 4 vCPUs (AMD EPYC).", "r²SCAN+rVV10 relaxation in VASP, 6 runs (100 atoms): 427 to 2,133 s each on 16 vCPUs (AMD EPYC, Intel Xeon).", "r²SCAN response to a field in VASP, 3 runs (100 atoms): 792 to 1,108 s each on 16 vCPUs (AMD EPYC).", "r²SCAN+rVV10 force constants in VASP, 3 runs (100 atoms): 426 to 646 s each on 16 vCPUs (AMD EPYC, Intel Xeon).", "r²SCAN+rVV10 elastic constants in VASP, 5 runs (100 atoms): 464 to 1,351 s each on 16 vCPUs (AMD EPYC, Intel Xeon).", "HSE06 levels in VASP, 4 runs (100 atoms): 48 to 287 s each on 16 vCPUs (AMD EPYC).", "r²SCAN optical spectrum in VASP, 4 runs (100 atoms): 178 to 288 s each on 16 vCPUs (AMD EPYC, Intel Xeon).", "r²SCAN response to a field in VASP, with no result: 50 s on 16 vCPUs (Intel Xeon).", "r²SCAN+rVV10 elastic constants in VASP, with no result: 277 s on 16 vCPUs (AMD EPYC)."]}